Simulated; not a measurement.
{"formula": "HgIn2Te4", "space_group": "I-4", "property": "orbital make-up of the electronic states", "method": {"name": "r²SCAN+rVV10, with Löwdin's projections of the states", "program": "our DFT code", "known_error": "In our tests on 61 crystals, our DFT code and VASP agreed within 0.05 eV on a centre and 1 point on a share nine times in ten, but another choice of orbitals often changes a share by 10 to 60% of itself, and typically moves a centre by 0.1 eV, or by 0.3 for an early metal's d and 0.7 for a metal's p."}, "notes": ["Our DFT code projects the states on free atoms' orbitals, made orthogonal by Löwdin's method, and our own script averages over energy, so counts and shares are approximate.", "A shell's centre is the mean energy of the middle 80% of its filled states, over all its element's atoms, and its marks are the means around their 10% and 90% points. Its count includes its share of the bonds, so a formally empty shell has one too.", "Energies are from the valence-band top, and states are counted down to −17 eV. A shell may have gaps between its marks, so its centre is a mean and needn't be a level. Weight in a distant band can pull a mark far out, and the centre too.", "The shares of the highest filled and the lowest empty state are means over any states that are degenerate with them. Those within 0.3 eV can differ, since a flatter band nearby can outweigh that state.", "The rest of the states lies in shells that aren't named, such as most elements' outer s, or in no orbital, as between the atoms. Most metals' empty p shells aren't projected on, so their neighbours' counts and shares take in part of that weight.", "These states are calculated without spin–orbit coupling, which would split Hg 5d, In 5p and Te 5p.", "The remaining notes are on the crystal's structure and ground state.", "Without spin–orbit coupling, a narrow gap in r²SCAN+rVV10 of a compound of Sb, Te, Hg or Tl can be too wide as well as too narrow.", "With spin–orbit coupling a gap in r²SCAN+rVV10 is usually too narrow, so it needn't be nearer the real one than the gap without."], "caution": "Some of these results are doubtful; see the notes after them.", "values": {"filled_shells": {"Hg 5d": {"electrons_per_atom": 10.0, "centre_eV": -6.81, "lower_mark_eV": -7.0, "upper_mark_eV": -6.2}, "In 5s": {"electrons_per_atom": 1.1, "centre_eV": -5.96, "lower_mark_eV": -11.3, "upper_mark_eV": -3.6}, "In 5p": {"electrons_per_atom": 1.8, "centre_eV": null, "lower_mark_eV": null, "upper_mark_eV": -1.3}, "Te 5s": {"electrons_per_atom": 1.8, "centre_eV": -10.84, "lower_mark_eV": -11.6, "upper_mark_eV": -6.7}, "Te 5p": {"electrons_per_atom": 4.4, "centre_eV": -2.23, "lower_mark_eV": -5.2, "upper_mark_eV": -0.6}}, "shares_within_0.3_eV_of_the_valence_band_top_percent": {"Te 5p": 90, "In 5p": 3, "Hg 5d": 2, "Te 5s": 2, "the rest": 3}, "shares_within_0.3_eV_of_the_conduction_band_bottom_percent": {"Te 5p": 38, "In 5s": 25, "Te 5s": 13, "In 5p": 2, "the rest": 22}, "shares_of_the_highest_filled_state_percent": {"Te 5p": 92, "Hg 5d": 2, "In 5p": 2, "Te 5s": 1, "the rest": 3}, "shares_of_the_lowest_empty_state_percent": {"Te 5p": 32, "In 5s": 29, "Te 5s": 16, "the rest": 23}}, "structure": {"cell": {"a": 6.284, "c": 12.457}, "sites": [["Hg", "2a", 0, 0, 0], ["In", "2b", 0, 0, 0.5], ["In", "2c", 0, 0.5, 0.25], ["Te", "8g", 0.2221, 0.2732, 0.6383]], "relaxed_in": "r²SCAN+rVV10", "starting_structure": "a measured one from the Crystallography Open Database"}, "ground_state": {"method": "r²SCAN+rVV10", "program": "our DFT code", "energy_above_hull_meV_per_atom": 0, "magnetic_order": "none"}, "notes_on_the_results": {"notes": ["Part of In 5p lies far down, among the s bands, which pull its lower mark down to −11.0 eV, and can pull its centre too, which comes out at −4.40 eV, so neither is given as a value.", "At the conduction-band bottom the band is so light that few k-points lie near it, so the shares within 0.3 eV of it may be off by 10 points."]}, "run_times": {"this_property": ["Our DFT code, r²SCAN+rVV10 single point with density of states (7 atoms, 5×5×5 k-mesh, 10×10×10 k-mesh for the density of states): 26 s on 16 vCPUs (AMD EPYC)."]}}